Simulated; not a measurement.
{"formula": "Li3GaF6", "space_group": "Pna2_1", "property": "relaxed structure and formation energy", "method": {"name": "r²SCAN", "program": "dft", "known_error": "On oxides and halides in our tests, it missed measured formation enthalpies by 0.07 eV per atom and volumes by 1% on average. Its competing phases and elements may have used any of our builds. Put on one zero, their energies agreed within 0.13 meV per atom in nine of ten, but about one magnetic run in fifty ended in another state."}, "notes": ["A learned potential took the relaxation's first steps, and DFT finished it. No distortion of lower symmetry was looked for, except any that an order of spins or orbitals brings, so the crystal may be unstable against one.", "The hull is built from a list of measured and predicted phases of these elements, in the same method. Most of those were relaxed by a learned potential and then loosely by DFT, which in a few left the potential's cell as it was.", "A label such as Li1 counts that element's sites, in the structure's order.", "The formation energy is relative to bcc Li, α-Ga and F₂ molecules.", "The gap of a halide in r²SCAN is typically 25 to 35% too narrow, by our tests."], "values": {"formation_energy_eV_per_atom": -3.094, "energy_above_hull_meV_per_atom": 0, "cohesive_energy_eV_per_atom": 4.38, "band_gap_eV": 7.8, "gap_is_direct": true, "least_direct_gap_eV": 7.8, "density_g_per_cm3": 3.46, "volume_Å3_per_atom": 9.81, "magnetic_order": "none", "dimensions_of_bonding": 3, "is_polar": true, "nearest_neighbours_Å": {"Li–F": 1.86, "Ga–F": 1.87}, "neighbours": {"Li1 and Li2": "6 F at 1.86 to 2.41 Å [LiF₆ octahedron, uneven bonds, angles 72 to 119°]", "Li3": "6 F at 1.89 to 2.19 Å [LiF₆ octahedron, uneven bonds, angles 79 to 105°]", "Ga": "6 F at 1.87 to 1.92 Å [GaF₆ octahedron, angles 85 to 95°]", "F1": "1 Ga at 1.92 Å and 4 Li (1 at 2.07, 2 at 2.09 and 1 at 2.34 Å)", "F2 and F6": "3 Li at 1.89 to 2.19 Å and 1 Ga at 1.89 to 1.90 Å", "F3": "2 Li at 1.86 and 1.92 Å and 1 Ga at 1.87 Å", "F4": "1 Ga at 1.91 Å and 3 Li (1 at 1.93, 1 at 1.99 and 1 at 2.07 Å)", "F5": "3 Li (1 at 1.88, 1 at 1.98 and 1 at 2.41 Å) and 1 Ga at 1.88 Å"}, "shortest_distances_of_other_pairs_Å": {"Li–Li": 2.69, "Li–Ga": 2.94}, "lowest_mixture_of_other_formulas": [{"formula": "LiGaF4", "space_group": "P2_1/c", "share_of_atoms": 0.6, "formation_energy_eV_per_atom": -3.013, "structure_is_by_analogy": true}, {"formula": "LiF", "space_group": "Fm-3m", "share_of_atoms": 0.4, "formation_energy_eV_per_atom": -3.171, "structure_is_from": "the Materials Project"}], "energy_above_that_mixture_meV_per_atom": -18}, "measured": ["Measured on Li3GaF6 (C2/c): volume 10.22 Å³/atom (293 K, diffraction)."], "structure": {"cell": {"a": 9.508, "b": 8.342, "c": 4.947}, "sites": [["Li", "4a", 0.1031, 0.0501, 0], ["Li", "4a", 0.1249, 0.6405, 0.4899], ["Li", "4a", 0.1478, 0.4495, 0.9952], ["Ga", "4a", 0.1288, 0.2593, 0.4968], ["F", "4a", 0.0108, 0.4159, 0.6705], ["F", "4a", 0.0231, 0.2556, 0.1734], ["F", "4a", 0.0237, 0.0937, 0.6518], ["F", "4a", 0.2285, 0.4381, 0.3517], ["F", "4a", 0.2399, 0.2664, 0.8118], ["F", "4a", 0.2491, 0.112, 0.3167]], "relaxed_in": "r²SCAN", "before_relaxation": {"source": "a calculated one from the Materials Cloud three-dimensional crystals database, as copied in the data set Massive Atomic Diversity", "space_group": "Pna2_1", "cell": {"a": 9.58, "b": 8.369, "c": 4.968}, "sites": [["Li", "4a", 0.1033, 0.0493, 0], ["Li", "4a", 0.1248, 0.6422, 0.4895], ["Li", "4a", 0.1478, 0.4505, 0.9948], ["Ga", "4a", 0.1289, 0.2598, 0.4967], ["F", "4a", 0.0109, 0.416, 0.6714], ["F", "4a", 0.0238, 0.2556, 0.1726], ["F", "4a", 0.0247, 0.0931, 0.6516], ["F", "4a", 0.2276, 0.4399, 0.3519], ["F", "4a", 0.24, 0.2676, 0.8117], ["F", "4a", 0.2495, 0.1131, 0.3157]]}}, "notes_on_the_results": {"notes": ["Through its 6 F, Li1 shares a face with 1 Li, edges with 1 Li and 2 Ga, and corners with 5 Li (Li–F–Li 117 to 129°) and 2 Ga. Through its 6 F, Li2 shares faces with 2 Li, edges with 2 Li and 1 Ga, and corners with 4 Li (Li–F–Li 117 to 139°) and 4 Ga. Through its 6 F, Li3 shares a face with 1 Li, edges with 3 Li and 2 Ga, and corners with 5 Li (Li–F–Li 120 to 135°) and 2 Ga. Through its 6 F, Ga shares edges with 5 Li, and corners with 8 Li.", "Another structure of this formula, a measured one (COD 8101456) in space group C2/c, lies 2 meV per atom below the crystal, which counts as a tie, and its volume is about 2% larger.", "No moments survive from a start with parallel spins.", "The band gap is direct, at Γ."]}, "run_times": {"relaxation_and_ground_state": ["The learned potential PET-MAD, first guess at the structure, which DFT may not use (40 atoms): 18 s on 4 vCPUs (AMD EPYC).", "r²SCAN single point (40 atoms, 24 k-points, spin-polarised): 36 s on 4 vCPUs (AMD EPYC).", "r²SCAN single point (40 atoms, 108 k-points): 22 s on 16 vCPUs (AMD EPYC).", "r²SCAN relaxation (40 atoms, 24 k-points, 5 steps): 17 s on 16 vCPUs (AMD EPYC).", "r²SCAN single point with band energies (40 atoms, 24 k-points, bands at 54 k-points): 23 s on 16 vCPUs (AMD EPYC).", "r²SCAN single point with band energies (40 atoms, 24 k-points, bands at 4 k-points): 19 s on 4 vCPUs (AMD EPYC).", "Together these used 21 vCPU-minutes."]}}